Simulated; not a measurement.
{"formula": "Bi2OS2", "space_group": "Cmc2_1", "property": "Seebeck coefficient against doping and temperature", "of": {"carriers": "electrons"}, "method": {"name": "Boltzmann equation at a constant relaxation time, on r²SCAN's bands with spin–orbit coupling", "program": "The DFT code and BoltzTraP2 26.3.1", "known_error": "In our only tests with gaps over 1 eV in r²SCAN, on three oxides and TiCoSb, whose gaps reach 2.2 eV, it fell short of all 14 measured coefficients, typically by a third."}, "notes": ["BoltzTraP2 interpolated the bands from 174 k-points that symmetry leaves distinct, and misses further points near the edges by about 4 meV.", "Each mass is that of one parabolic band with as many electrons and the same conductivity or Seebeck coefficient. Those are of the electrons alone, and count the undoped crystal's own among them.", "The values without an axis are for grains of all orientations side by side.", "While one sign of carrier conducts, the coefficient depends on how the relaxation time changes with energy, and not on its length. The second set of values has scattering in proportion to the density of states, which in doped crystals missed measurements by more, nearly always falling short, and sometimes had the wrong sign.", "Doping only moves the Fermi level in the static crystal's bands, which is crude at 10²¹ per cm³. Phonon drag and polarons are left out, and whether the crystal can be so doped or so heated isn't calculated.", "The remaining notes are on the crystal's structure and ground state.", "Without spin–orbit coupling, the gap in r²SCAN of a compound of Pb, Bi or Po can be far wider than the real one, as it is in PbTe and Bi₂Te₃.", "With spin–orbit coupling a gap in r²SCAN is usually too narrow, so it needn't be nearer the real one than the gap without."], "caution": "Some of these results are doubtful; see the notes after them.", "structure": {"cell": {"a": 3.924, "b": 15.401, "c": 7.515}, "sites": [["Bi", "4a", 0, 0.0577, 0], ["Bi", "4a", 0, 0.3298, 0.1389], ["O", "4a", 0, 0.1005, 0.7203], ["S", "4a", 0, 0.2989, 0.5002], ["S", "4a", 0, 0.4545, 0.8685]], "relaxed_in": "r²SCAN", "starting_structure": "a calculated one from the Alexandria database"}, "values": {"net_doping_per_cm3": [1e+18, 1e+19, 1e+20, 1e+21], "seebeck_coefficient_microvolt_per_K": {"300 K": [-368, -183, -56, -43], "600 K": [-470, -277, -122, -82], "900 K": [-532, -359, -192, -110]}, "seebeck_coefficient_with_scattering_by_density_of_states_microvolt_per_K": {"300 K": [-308, -130, -6, -5], "600 K": [-398, -205, -38, 11], "900 K": [-452, -263, -82, 11]}, "seebeck_coefficient_by_axis_microvolt_per_K": {"a": {"300 K": [-370, -184, -62, -41], "600 K": [-475, -282, -128, -80], "900 K": [-545, -364, -195, -110]}, "b": {"300 K": [-372, -187, -54, -39], "600 K": [-473, -280, -122, -74], "900 K": [-535, -360, -190, -100]}, "c": {"300 K": [-357, -171, -41, -63], "600 K": [-451, -257, -104, -114], "900 K": [-490, -345, -186, -144]}}, "conductivity_over_relaxation_time_1e18_per_ohm_m_s": {"300 K": [0.074, 0.72, 5.5, 24], "600 K": [0.062, 0.6, 4.7, 23], "900 K": [0.048, 0.46, 3.8, 22]}, "conductivity_over_relaxation_time_by_axis_1e18_per_ohm_m_s": {"a": {"300 K": [0.089, 0.87, 6.9, 29], "600 K": [0.076, 0.74, 6.0, 29], "900 K": [0.06, 0.57, 4.9, 28]}, "b": {"300 K": [0.093, 0.91, 7.4, 33], "600 K": [0.079, 0.78, 6.2, 31], "900 K": [0.063, 0.6, 5.0, 28]}, "c": {"300 K": [0.041, 0.38, 2.3, 8.5], "600 K": [0.03, 0.28, 1.9, 9.1], "900 K": [0.022, 0.2, 1.6, 9.4]}}, "undoped_seebeck_coefficient_microvolt_per_K": {"600 K": -202, "900 K": -139}, "undoped_seebeck_coefficient_with_scattering_by_density_of_states_microvolt_per_K": {"600 K": -673, "900 K": -442}, "undoped_seebeck_coefficient_by_axis_microvolt_per_K": {"a": {"600 K": -407, "900 K": -313}, "b": {"600 K": -233, "900 K": -178}, "c": {"600 K": 179, "900 K": 209}}, "undoped_conductivity_over_relaxation_time_1e18_per_ohm_m_s": {"600 K": 0.00025, "900 K": 0.011}, "undoped_conductivity_over_relaxation_time_by_axis_1e18_per_ohm_m_s": {"a": {"600 K": 0.00026, "900 K": 0.012}, "b": {"600 K": 0.00031, "900 K": 0.014}, "c": {"600 K": 0.00017, "900 K": 0.0077}}, "undoped_carriers_of_each_sign_per_cm3": {"600 K": 2500000000000000.0, "900 K": 1.5e+17}, "fermi_level_above_the_conduction_band_bottom_eV": {"300 K": [-0.04, 0.03, 0.17, 0.42], "600 K": [-0.15, -0.03, 0.14, 0.4], "900 K": [-0.3, -0.12, 0.09, 0.37]}, "conductivity_mass_in_electron_masses": {"300 K": [0.38, 0.39, 0.51, 1.2], "600 K": [0.46, 0.47, 0.6, 1.2], "900 K": [0.6, 0.62, 0.74, 1.3]}, "seebeck_mass_in_electron_masses": {"300 K": [0.38, 0.38, 0.41, 1.4], "600 K": [0.42, 0.42, 0.5, 1.4], "900 K": [0.53, 0.54, 0.64, 1.4]}, "highest_power_factor_over_relaxation_time_1e10_W_per_m_K2_s": {"300 K": 4.3, "600 K": 15, "900 K": 27}, "doping_at_that_power_factor_per_cm3": {"300 K": 1e+21, "600 K": 1e+21, "900 K": 1e+21}, "seebeck_coefficient_at_that_power_factor_microvolt_per_K": {"300 K": -43, "600 K": -82, "900 K": -110}, "with_a_coefficient_of_at_least_100_microvolt_per_K": {"highest_power_factor_over_relaxation_time_1e10_W_per_m_K2_s": {"300 K": 2.6, "600 K": 7.4}, "doping_at_that_power_factor_per_cm3": {"300 K": 2e+19, "600 K": 2e+20}, "seebeck_coefficient_at_that_power_factor_microvolt_per_K": {"300 K": -138, "600 K": -101}}, "gap_of_these_bands_eV": 1.0}, "ground_state": {"method": "r²SCAN", "program": "dft", "energy_above_hull_meV_per_atom": 33, "magnetic_order": "none"}, "notes_on_the_results": {"notes": ["The undoped crystal's own electrons and holes change the coefficient by 10 μV/K or more up to 10¹⁸ per cm³ at 900 K, and the second set's often at heavier doping and lower temperature too. Those values hang on the gap, and on giving electrons and holes the same relaxation time. r²SCAN usually makes a gap too narrow. HSE06 gives these bands a gap of 1.29 eV.", "The bands have a gap of 1.00 eV, against a gap of 1.72 eV without spin–orbit coupling.", "Within 0.3 eV of their bottom, the conduction bands have minima at a point near k = (0, 0.62, 0) (2 valleys, in one spin–orbit branch). Here k is in the reciprocal axes of the conventional cell. Valleys with a barrier of under 15 meV between them count as one. Where the coupling parts the spins, a valley that is named for a point may lie beside it.", "The undoped values hang on the gap, and the coefficient above all on the assumption that electrons and holes have the same relaxation time. At 600 K they hold only for a perfect crystal, since a real one's defects can outnumber so few carriers. At 300 K the gap is too wide for the sums to give them.", "The highest power factor is sought among the dopings of 10¹⁷ to 10²¹ per cm³ that give the coefficient the carriers' own sign, and leave the Fermi level within 0.5 eV of the gap. At 300, 600 and 900 K it is still rising at one of those limits. At 300 and 600 K its coefficient is under 100 μV/K in size, so the carriers' own conduction of heat would leave a poor thermoelectric.", "The remaining notes are on the crystal's structure and ground state.", "The crystal lies 33 meV per atom above another structure of this formula, one from the Materials Project in space group P4/nmm."]}, "run_times": {"this_property": ["r²SCAN+SOC single point with band energies, 3 runs (10 atoms, 48 k-points): from 16 s (bands at 42 k-points) to 31 s (bands at 97 k-points) on 16 vCPUs (AMD EPYC), summing to 74 s.", "BoltzTraP2, band interpolation and Boltzmann transport (10 atoms, 18 bands, 174 irreducible k-points): 7 s on 4 vCPUs (AMD EPYC).", "BoltzTraP2, band interpolation and search for valleys (10 atoms, 18 bands, 174 irreducible k-points): 4 s on 4 vCPUs (AMD EPYC).", "Together these used 20 vCPU-minutes."]}}